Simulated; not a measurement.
{"formula": "Cs2NaBiF6", "space_group": "Fm-3m", "property": "phonon spectrum", "method": {"name": "harmonic phonons by finite displacements in r²SCAN", "program": "The DFT code for the forces and phonopy 4.13 for the interpolation, with our own scripts for the force constants and sums", "known_error": "In our tests of r²SCAN on insulators without moments, the highest optical frequency at Γ, without any longitudinal shift, was typically 1.3% from the measured one (91 crystals) and the entropy at 298 K 1.2% (62), with nine in ten within about 6 and 4%, but one soft polar mode was 30% too low."}, "notes": ["The force constants are from frozen waves at 8 distinct wavevectors, on a superlattice that is at least 25 Å across.", "The LO–TO splitting is from Born charges and ε∞ found by perturbation theory with r²SCAN.", "The sums over the modes are given whether or not the crystal survives to each temperature, and leave out anharmonicity and thermal expansion.", "An instability between the calculated wavevectors could be missed, as could a weak one to a uniform strain.", "The Debye temperature is that of a Debye spectrum with the same mean frequency, and can lie far from the usual one, which rests on the sound waves.", "The dispersion's lines are in the reciprocal axes of the conventional cell, and run from Γ up to the wave that doubles the primitive cell. At ζ = 0 the longitudinal modes have their shift for that direction.", "The vibrations are calculated without spin–orbit coupling, which can shift them with such heavy atoms.", "The remaining notes are on the crystal's structure and ground state.", "Without spin–orbit coupling, the gap in r²SCAN of a compound of Pb, Bi or Po can be far wider than the real one, as it is in PbTe and Bi₂Te₃.", "With spin–orbit coupling a gap in r²SCAN is usually too narrow, so it needn't be nearer the real one than the gap without."], "structure": {"cell": {"a": 9.154}, "sites": [["Cs", "8c", 0.25, 0.25, 0.25], ["Na", "4a", 0, 0, 0], ["Bi", "4b", 0.5, 0.5, 0.5], ["F", "24e", 0.2524, 0, 0]], "relaxed_in": "r²SCAN", "starting_structure": "a measured one from the Crystallography Open Database"}, "values": {"has_imaginary_modes": false, "highest_frequency_cm-1": 452, "optical_frequencies_at_gamma_cm-1": [65, 65, 65, 65, 65, 65, 74, 74, 74, 108, 108, 108, 116, 116, 116, 169, 169, 169, 203, 203, 203, 290, 290, 290, 350, 350, 452], "frequencies_at_zone_boundary_cm-1": {"L": [42, 42, 56, 58, 58, 66, 79, 79, 84, 86, 88, 88, 92, 93, 93, 133, 133, 152, 152, 157, 166, 201, 201, 235, 271, 271, 363, 363, 388, 447], "X": [48, 48, 54, 55, 55, 69, 70, 70, 71, 80, 94, 94, 111, 114, 114, 120, 122, 122, 140, 140, 203, 207, 207, 216, 296, 296, 329, 350, 397, 443]}, "dispersion_cm-1": {"(ζ, 0, 0)": {"ζ = 0": [0, 0, 0, 65, 65, 65, 65, 65, 65, 74, 74, 82, 108, 108, 108, 116, 116, 142, 169, 169, 169, 203, 203, 213, 290, 290, 350, 350, 389, 452], "ζ = 1/2": [31, 31, 55, 60, 61, 61, 68, 73, 73, 77, 77, 88, 113, 113, 114, 117, 117, 128, 155, 155, 186, 206, 206, 211, 293, 293, 339, 350, 394, 449], "ζ = 1": [48, 48, 54, 55, 55, 69, 70, 70, 71, 80, 94, 94, 111, 114, 114, 120, 122, 122, 140, 140, 203, 207, 207, 216, 296, 296, 329, 350, 397, 443]}, "(ζ, ζ, 0)": {"ζ = 0": [0, 0, 0, 65, 65, 65, 65, 65, 65, 74, 74, 82, 108, 108, 108, 116, 116, 142, 169, 169, 169, 203, 203, 213, 290, 290, 350, 350, 389, 452], "ζ = 1/2": [41, 41, 55, 58, 60, 66, 70, 79, 79, 83, 86, 88, 92, 107, 118, 121, 121, 138, 158, 161, 169, 200, 212, 218, 271, 303, 337, 363, 393, 447], "ζ = 1": [48, 48, 54, 55, 55, 69, 70, 70, 71, 80, 94, 94, 111, 114, 114, 120, 122, 122, 140, 140, 203, 207, 207, 216, 296, 296, 329, 350, 397, 443]}, "(ζ, ζ, ζ)": {"ζ = 0": [0, 0, 0, 65, 65, 65, 65, 65, 65, 74, 74, 82, 108, 108, 108, 116, 116, 142, 169, 169, 169, 203, 203, 213, 290, 290, 350, 350, 389, 452], "ζ = 1/4": [29, 29, 48, 60, 62, 62, 72, 72, 73, 78, 78, 81, 103, 108, 108, 119, 119, 148, 162, 162, 172, 202, 202, 222, 279, 279, 357, 357, 388, 450], "ζ = 1/2": [42, 42, 56, 58, 58, 66, 79, 79, 84, 86, 88, 88, 92, 93, 93, 133, 133, 152, 152, 157, 166, 201, 201, 235, 271, 271, 363, 363, 388, 447]}}, "density_of_states": {"bin_width_cm-1": 25, "percent_of_modes": [0, 6, 19, 17, 12, 7, 6, 2, 10, 0, 1, 5, 2, 2, 4, 3, 0, 3, 0]}, "mean_frequency_cm-1": 157, "mean_frequency_by_element_cm-1": {"Cs": 61, "Na": 198, "Bi": 108, "F": 191}, "debye_temperature_of_the_mean_frequency_K": 302, "widest_gap_cm-1": 46, "branch_groups": [{"branches": 24, "range_cm-1": [0, 235], "kinetic_energy_percent": {"F": 52, "Cs": 25, "Na": 12, "Bi": 11}}, {"branches": 4, "range_cm-1": [271, 363], "kinetic_energy_percent": {"F": 89, "Bi": 10}}, {"branches": 1, "range_cm-1": [388, 397], "kinetic_energy_percent": {"F": 94}}, {"branches": 1, "range_cm-1": [443, 452], "kinetic_energy_percent": {"F": 99}}], "zero_point_energy_meV_per_atom": 29.3, "vibrational_free_energy_meV_per_atom": {"50 K": 28, "100 K": 22, "200 K": -2, "298 K": -36, "600 K": -186, "1000 K": -443}, "vibrational_entropy_J_per_K_mol_atoms": {"50 K": 6.3, "100 K": 15.8, "200 K": 29.4, "298 K": 38.4, "600 K": 55.2, "1000 K": 67.8}, "isochoric_heat_capacity_J_per_K_mol_atoms": {"50 K": 10.3, "100 K": 16.9, "200 K": 21.8, "298 K": 23.3, "600 K": 24.5, "1000 K": 24.8}, "isochoric_specific_heat_at_298_K_J_per_g_K": 0.382, "mean_on_site_force_constant_N_per_m": {"Cs": 33, "Na": 56, "Bi": 242, "F": 56}, "rms_displacement_along_one_axis_at_298_K_Å": {"Cs": 0.137, "Na": 0.116, "Bi": 0.099, "F": 0.171}, "rms_displacement_along_one_axis_at_0_K_Å": {"Cs": 0.047, "Na": 0.064, "Bi": 0.034, "F": 0.081}}, "ground_state": {"method": "r²SCAN", "program": "dft", "energy_above_hull_meV_per_atom": 0, "magnetic_order": "none"}, "notes_on_the_results": {"notes": ["The optical frequencies at Γ are without the shift of the longitudinal modes, which takes none above the highest.", "The zone's boundary is listed only where a wave doubles the cell. The softest mode there has 58% of its kinetic energy on Cs, 28% on Bi and 14% on F, and moves the atoms mostly across the wavevector. Cs moves furthest."]}, "run_times": {"this_property": ["r²SCAN single point, 13 runs: from 10 s (10 atoms, 4×4×4 k-mesh) to 34 s (20 atoms, 32 k-points) on 4 vCPUs (AMD EPYC), summing to 5.0 min.", "r²SCAN single point, 25 runs (40 atoms, 16 k-points): 15 to 26 s each on 16 vCPUs (AMD EPYC), summing to 8.1 min.", "r²SCAN DFPT permittivity and Born charges with their ground state (10 atoms, 4×4×4 k-mesh, further k-points of its own for the field's response): 18 s on 4 vCPUs (AMD EPYC).", "phonopy, phonon spectrum and thermal properties from given force constants (10 atoms): 2 s on 4 vCPUs (Intel Xeon).", "phonopy, phonon density of states from given force constants (10 atoms): 3 s on 4 vCPUs (Intel Xeon).", "phonopy, phonon dispersion from given force constants (10 atoms): 2 s on 4 vCPUs (Intel Xeon).", "Together these used 2.5 vCPU-hours."]}}